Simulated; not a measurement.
{"film": "amorphous Ga–Zn oxide (Ga:Zn = 2:1)", "defect": "an oxygen vacancy", "method": "Plane-wave PAW DFT in VASP 6.6.1, with the potentials In_d, Ga_d_GW, Zn, O and H, at 450 eV, in a periodic amorphous cell of about 72 metal atoms, made self-consistent at the one k-point (¼, ¼, ¼). Each run begins with a rough one in PBEsol, which in a charged cell gives a BRMIX warning, as it starts from neutral atoms. Every run is a single point at a structure that r²SCAN relaxed in our DFT code, in a cell that a learned potential had quenched. A defect's structure is a minimum from a search about one site. It needn't be the lowest there, nor its charge the stable one. The cell has one defect for about 100 O, and a uniform background cancels any charge. Its O are matched to the perfect film's by the least movement, which also names any vacant site, and a distance from the defect is from the nearest of that site and its H. r²SCAN and LAK are meta-GGAs, and HSE06 is a screened hybrid. A quadrupole coupling, as NMR sees it, is C_Q = eQV_zz/h, where V_zz is the largest principal value in size of the electric field gradient at the nucleus, with the atoms at rest and no spin. η is that tensor's asymmetry, from 0 to 1, and near 1 the sign of C_Q means little. Q is 2.85783 for ²H, −25.58 for ¹⁷O, 772 for ¹¹⁵In, 107 for ⁷¹Ga and 122 for ⁶⁷Zn, in mb (Pyykkö, Mol. Phys. 116, 1328, 2018), the last good to 8%. The cores are frozen, so their polarisation is left out. The atoms described are any H, any hydroxyl's O, the nearest metal to any H on metal and, where electrons are trapped, the nearby metal or pair of metals whose spheres gain most s electrons in r²SCAN. Beside an H, those must also match the metals that hold the electrons in our DFT code. If that leaves no O or no metal, the most changed one is added, which is that within 4 Å whose 1s level the defect moves most, up or down. In, Ga and Zn count as bonded to O within 2.65, 2.35 and 2.5 Å, and to H within 2.45, 2.2 and 2.25, and H to O within 1.3.", "film's_making": "The film is modelled by 8 cubic, periodic and stoichiometric cells of 168 atoms, with no surface and no hydrogen of their own. A learned potential cooled each from a melt, at 10 K/ps from 1,900 to 700 K, at no pressure. r²SCAN relaxed the cells to zero pressure, though a cube keeps a shear stress of about 1 GPa, and aged them: it put a vacancy (neutral, and +2) or a proton at each O, or a hydride beside each metal atom, relaxed, undid that and relaxed again, and kept any form that was over 0.04 eV lower with no O–O or metal–metal bond. A wider search can still find lower ones. A sputtered or ALD film isn't made so, and its structure may differ.", "known_errors": "Against PySCF's r²SCAN with all electrons in 11 small molecules, the gradients at In, Ga and Zn were on average 10 to 12% too small with the usual potentials, and 2 to 4% with semicore ones, which free the next s and p shells. With either they were about 4% too small at O, and 3% too large at H. In four cells of amorphous InGaZnO₄, semicore potentials raised In's by 10%, Ga's by 9% and Zn's by 4%. No value here is corrected for that. In five defects' cells with the usual potentials, a cutoff of 600 eV or four k-points moved an element's in r²SCAN by under 1% on average. No larger cell was tried, and no second code has repeated a film.", "lab_check": "Against seven measured couplings of Zn, Ga and O in crystalline oxides and hydroxides, r²SCAN's median miss was 20%, which misses our bar of 15%, LAK's 20% and HSE06's 18%. r²SCAN's were 20 to 26% too small at three Ga, 43% at the one Zn, and up to 17% too large at three O. With semicore potentials, which we tried afterwards, its median miss was 18%. We found none at In or H, or in a film.", "series": "Quadrupole couplings: oxygen vacancies in amorphous Ga–Zn oxide (Ga:Zn = 2:1)", "cell": {"name": "cell 7, site 112", "atoms_with_no_defect": "Ga48 Zn24 O96", "side_Å": 12.9, "film's_density_g/cm³": 5.08}, "charge": "+2", "metals_about_the_vacant_site_in_the_perfect_film": "Ga3", "atoms_within_4_Å_of_the_defect_or_described_below,_by_their_numbers_in_this_cell,_xyz_in_Å": "the vacant site: 0.00 0.00 0.00; O 87: -1.58 0.87 -0.98; Ga 41: -1.11 -0.79 -1.56; Ga 36: -1.14 1.58 0.71; O 122: 0.64 -0.71 -2.13; O 83: 0.52 2.03 1.48; Ga 42: 2.22 -0.52 -1.22; O 82: -1.71 0.36 2.02; O 91: -1.93 -1.85 -0.29; Ga 34: -1.88 -1.43 1.56; O 98: -0.26 -2.25 1.80; Zn 56: 1.60 -1.63 1.83; O 119: 2.74 1.05 -0.45; O 154: 2.25 -1.95 -0.07; Ga 9: 2.28 1.53 1.25; O 90: 2.40 0.04 2.29; O 161: -1.47 3.35 0.40; O 107: -1.92 -1.27 -3.18", "about_this_form": ["A wider search in r²SCAN has since found a lower form at this site and charge."], "nuclei": [{"nucleus": "¹⁷O of atom 87", "is": "the most changed O within 4 Å", "neighbours_(and_how_many_O_each_metal_has)": "Ga at 1.83 Å (4 O), Ga at 1.88 Å (4 O), Zn at 2.06 Å (4 O)", "from_the_defect_Å": 2.06, "in_the_perfect_film": "Ga at 1.84 Å (5 O), Ga at 1.88 Å (4 O), Zn at 1.96 Å (4 O)", "moved_from_there_Å": 0.9, "in_the_perfect_film_in_r²SCAN": {"C_Q_MHz": 3.03, "η": 0.93}, "C_Q_MHz": {"r²SCAN": 6.25, "LAK": 5.79, "HSE06": 6.45}, "η": {"r²SCAN": 0.54, "LAK": 0.56, "HSE06": 0.53}}, {"nucleus": "⁷¹Ga of atom 41", "is": "the most changed metal within 4 Å", "neighbours": "O at 1.83, 1.84, 1.85 and 1.88 Å; nearest metal Zn at 3.09 Å", "from_the_defect_Å": 2.07, "in_the_perfect_film": "O at 1.84, 1.88, 1.91, 1.97 and 2.02 Å; nearest metal Ga at 2.94 Å", "moved_from_there_Å": 0.13, "in_the_perfect_film_in_r²SCAN": {"C_Q_MHz": -17.4, "η": 0.55}, "C_Q_MHz": {"r²SCAN": 16.5, "LAK": 16.4, "HSE06": 17.1}, "η": {"r²SCAN": 0.53, "LAK": 0.53, "HSE06": 0.53}}], "other_atoms_within_4_Å": {"columns": "the atom (and its neighbours), its distance from the defect in Å, C_Q in MHz in the perfect film in r²SCAN, the same here in r²SCAN, LAK and HSE06, and η here in r²SCAN", "rows": ["Ga 36 (4 O) 2.08 -23.2 26.8 26.7 27.7 0.40", "O 122 (Ga2Zn) 2.34 3.98 5.67 5.29 5.82 0.69", "O 83 (Ga2Zn) 2.56 2.68 4.81 4.58 4.92 0.61", "Ga 42 (4 O, was 5 O) 2.59 25.1 14.2 14.2 14.7 0.86", "O 82 (Ga3, was Ga3Zn) 2.67 3.44 6.29 5.90 6.51 0.28", "O 91 (Ga3) 2.69 5.75 6.28 5.85 6.49 0.44", "Ga 34 (4 O) 2.84 -18.1 -18.5 -18.5 -19.3 0.84", "O 98 (Ga2Zn) 2.89 5.80 5.83 5.41 6.03 0.32", "Zn 56 (4 O) 2.93 24.8 24.7 25.1 25.2 0.14", "O 119 (Ga3) 2.97 5.09 5.83 5.44 6.03 0.25", "O 154 (Ga2Zn2) 2.98 2.58 2.34 2.17 2.47 0.25", "Ga 9 (4 O) 3.02 8.0 5.6 5.6 5.7 0.38", "O 90 (GaZn2) 3.32 3.14 3.52 3.12 3.69 0.33", "O 161 (Ga2Zn) 3.68 -4.40 -3.53 -3.34 -3.65 0.67", "O 107 (Ga3) 3.93 5.71 5.29 4.95 5.49 0.17"]}, "run_times": ["r²SCAN ground state, with core levels and field gradients, in VASP, 2 runs (167 to 168 atoms): 568 to 620 s each on 16 vCPUs (AMD EPYC).", "LAK ground state, with core levels and field gradients, in VASP (167 atoms): 858 s on 16 vCPUs (AMD EPYC).", "HSE06 ground state, with core levels and field gradients, in VASP (167 atoms): 2,971 s on 16 vCPUs (Intel Xeon)."]}